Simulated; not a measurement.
{"formula": "IrO2", "space_group": "P4_2/mnm", "property": "dilute substitutional solute", "of": {"solute": "P"}, "method": {"name": "r²SCAN supercell, relaxed in a fixed cell and corrected for its strain", "program": "dft", "known_error": "In pure non-magnetic metals, plain r²SCAN missed 22 measured heats of solution by 0.13 eV on average and up to 0.5, 32 changes of volume by 0.6 Å³ and up to 3.8, with transition metals' the worst, and 18 bindings with a vacancy by 0.07 eV and up to 0.2, and all three heats at saturation were 0.3 to 0.7 eV too high; no compound was checked."}, "notes": ["One atom of P took the place of one of Ir or O in a supercell of 72 atoms that repeats every 9.5 Å, and the atoms were relaxed in the fixed cell. Each of two unlike sites was calculated.", "No site between the atoms was calculated. Each relaxation kept its starting symmetry, so a lower form with less would have been missed. Zero-point motion and the entropy of vibrations are left out.", "The values leave out spin–orbit coupling."], "caution": "Some of these results are doubtful; see the notes after them.", "values": {"replaces": "Ir", "heat_of_solution_from_its_element_eV": -2.39, "chemical_potential_of_the_replaced_atom_for_that_heat_from_its_element_eV": -0.65, "heat_of_solution_at_saturation_eV": 2.4, "change_of_volume_Å3_per_solute_atom": -9.3}, "structure": {"cell": {"a": 4.487, "c": 3.162}, "sites": [["Ir", "2a", 0, 0, 0], ["O", "4f", 0.3087, 0.3087, 0]], "relaxed_in": "r²SCAN", "starting_structure": "a measured one from the Crystallography Open Database"}, "ground_state": {"method": "r²SCAN", "program": "dft", "energy_above_hull_meV_per_atom": 0, "magnetic_order": "none"}, "notes_on_the_results": {"notes": ["Its heat of solution on Ir is −2.39 eV, counted from black P (space group Cmce; measured enthalpies start from red P or else from white P, which lies higher), so dissolving it gives off heat. That is for the growth of the host that favours the solute most, with a chemical potential, counted from the element at 0 K, of −0.65 eV for Ir, in equilibrium with O₂ gas at 1000 K and 1 bar. It would be 1.32 eV on O, in the growth that favours each. At saturation the heat on Ir is 2.40 eV, with chemical potentials, counted from the elements at 0 K, of −4.14 eV for P and 0.00 eV for Ir, in equilibrium with elemental Ir and solid IrP₃O₉ from the Materials Project. The higher that is, the less dissolves.", "Relaxing moves the nearest atoms: 6 O by 0.21 Å inwards on average. By the cell's stress and the host's bulk modulus, each atom of P would shrink the crystal by 9.3 Å³, or 88% of a mean atom's volume. For the fixed cell's strain, 0.07 eV has been taken off its energy there. For so large a misfit, larger cells changed the heats by up to 0.2 eV in our tests. No moment was put on the solute."]}, "run_times": {"this_property": ["Choice of a supercell: 2 s on 16 vCPUs (AMD EPYC).", "r²SCAN single point, 7 runs: from 12 s (6 atoms, 2,160 k-points) to 4.8 min (72 atoms, 180 k-points) on 16 vCPUs (AMD EPYC), summing to 12 min.", "r²SCAN relaxation in a fixed cell, 4 runs (72 atoms, 3×3×3 k-mesh): from 43 s (5 steps) to 88 s (6 steps) on 16 vCPUs (AMD EPYC), summing to 4.6 min.", "Together these used 4.5 vCPU-hours.", "Its runs, timed or not, include those on the perfect crystal, but not any shared ones behind its elements' energies and its competing phases."]}}